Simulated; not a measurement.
{"title": "Ligand's substitution by a radical, on hydroxylated monoclinic HfO₂(-111), with 2.3 terminal OH and 2.3 bridging OH per nm²: first Hf(NEtMe)₄ binds at O–H and loses NEtMe as HNEtMe; and in this step the radical O replaces the grafted group's NEtMe, which leaves as a radical", "sort": "ligand's substitution by a radical", "process": "Steps of this sort occur in a plasma's half-cycle of atomic layer deposition. These molecules and this surface are one of many combinations that were calculated for comparison, and need not be a working process.", "equation": "O–Hf(NEtMe)₃* + O → O–HfO(NEtMe)₂* + NEtMe", "notation": "A star marks what is bound to the surface. The atoms before a grafted atom count the surface's hydrogens that its ligands have taken, and it may be bonded to more. NEtMe is ethylmethylamido.", "surface": "hydroxylated monoclinic HfO₂(-111), with 2.3 terminal OH and 2.3 bridging OH per nm², carrying the product of O–H* + Hf(NEtMe)₄ → O–Hf(NEtMe)₃* + HNEtMe. Its Hf atom is bonded to two O of the face's own", "molecules": ["Hf(NEtMe)₄, tetrakis(ethylmethylamido)hafnium (TEMAH)", "O, oxygen atom"], "series": [{"series": "on several surfaces: first Hf(NEtMe)₄ binds at X–H and loses NEtMe as HNEtMe; and in this step the radical O replaces the grafted group's NEtMe, which leaves as a radical", "what_changes": "the surface", "here": "hydroxylated monoclinic HfO₂(-111), with 2.3 terminal OH and 2.3 bridging OH per nm²"}, {"series": "on hydroxylated monoclinic HfO₂(-111), with 2.3 terminal OH and 2.3 bridging OH per nm²: first HfL₄ binds at O–H and loses L as HL; and in this step the radical O replaces the grafted group's L, which leaves as a radical", "what_changes": "the ligand L", "here": "NEtMe"}, {"series": "on hydroxylated monoclinic HfO₂(-111), with 2.3 terminal OH and 2.3 bridging OH per nm²: first Hf(NEtMe)₄ binds at O–H and loses NEtMe as HNEtMe; and in this step the radical R replaces the grafted group's NEtMe, which leaves as a radical", "what_changes": "the radical R", "here": "O"}], "method": {"slab": "The slab was cut from the bulk crystal, with 3 trilayers, of which the lowest is held. Water was split on it, at places that were sought with the learned potential PET-MAD and ranked in r²SCAN+rVV10. Its back has the same ending, which is held too. The cell has r²SCAN+rVV10's own lattice constants. A terminal OH can lean over to bridge two Hf at almost no change of energy, so an adsorbate can move it. On the like face of ZrO₂ every OH is bridging. For this record DFT relaxed all but the 45 held atoms of the slab's 162 (Hf₃₇C₉H₃₅N₃O₇₈), in a periodic cell of 11.87 by 12.09 Å at 114° (1.31 nm²) that is 30 Å high.", "dft": "Plane-wave PAW DFT in our DFT code, with a cutoff of 540 eV (around which the plane waves fade out), the Γ point alone, Gaussian smearing of 0.01 eV and a dipole correction. Each gas is one molecule in a box, at the same cutoff. Structures were converged on r²SCAN+rVV10's own forces, to 0.03 eV/Å unless a doubt says otherwise, by our optimiser, in which a learned potential only chooses the next point. Each energy is then a single point with a search for lower electronic states, magnetic ones included. The values in HSE06-D3(BJ), rev-vdW-DF2, RPBE and ωB97M-V are such single points on r²SCAN+rVV10's structures, and not those methods' own minima or saddles. RPBE has no dispersion term, so can put a state that dispersion binds, as it does a large adsorbed molecule, far too high.", "search": "Paths were searched with the potential PET-MAD (PET-MAD-S 1.6, learned from r²SCAN without spin), with D3(BJ) added. From 3 choices of reacting atoms it relaxed 188 poses with the bonds half made, tried to climb from 6 of them to saddles, and drove the bonds from 20 other starts, and found 4 paths, repeats included. 2 of the lowest paths were then tried in DFT. A path, or another reaction altogether, may exist.", "zero_point_terms": "They are harmonic, from the vibrations of 19 atoms at and around the reacting bonds, with all the others held. Each is for r²SCAN+rVV10's own states, and needn't suit a method whose value is between others. None is given for a value whose free molecule isn't wholly among those atoms.", "warnings": "The optimiser's points go through the program's interface for dynamics, which can warn of a trajectory's energy whenever the search jumps to an unrelated structure. A real change of electronic state at a given structure shows against its single point, and is then listed as a doubt."}, "known_errors": ["This sort of step hasn't been checked against measurements. Where 17 of our saddles' energies from the gas were set against experiments, mostly for small molecules on silicon and metals, r²SCAN+rVV10 was off by 0.38 eV on average (70% of their mean size), and too low in 16. On the same structures the error was 0.30 eV (55%) in rev-vdW-DF2, 0.28 eV (51%) in RPBE.", "In 97 random steps of this kind, searched with one potential, a second search with twice the tries found a path more than 0.1 eV lower, or one with no barrier, in 16, where barriers averaged 0.9 eV. Three slower ones hadn't ended, and neither search can find a mechanism that wasn't among its routes.", "On our structures, mostly of non-metals, VASP's single points repeated 133 of r²SCAN+rVV10's barriers to 0.008 eV on average (1% of their mean size), and 159 reaction energies to 0.012 eV (1%). A finer k-mesh moved such values by under 0.01 eV on average (under 1%), and by 0.17 eV at most.", "Energies are electronic ones, extrapolated to no smearing, with no zero-point, thermal or entropy terms and no spin–orbit coupling. They hold for this slab and coverage, and the slab's size wasn't varied for this case."], "doubts": ["Some of these results are doubtful; see the notes after them."], "reacting_bonds": {"where_the_product's_search_began": "at the grafted Hf", "bonds_to_form": ["Hf126–O163"], "bonds_to_break": ["Hf126–N129"]}, "outcome": "No path for this step was found, so the barrier is unknown. One search ended thus: “The path has a hump, at which no saddle was found.” The surface after the step is the product that the potential put first, relaxed by DFT. The lowest product found is another.", "values": [{"quantity": "barrier", "definition": "No path was found.", "eV": null}, {"quantity": "adsorption energy, with the surface already a radical", "definition": "The energy of the adsorbed complex less that of the reactants apart. In that state the surface already has unpaired spins, so the gas isn't merely adsorbed. Only places near the reacting sites were searched.", "eV": {"r²SCAN+rVV10": -1.94, "HSE06-D3(BJ)": -1.52, "rev-vdW-DF2": -2.06, "RPBE": -1.77}, "agreement": "The slab's 3 methods with dispersion agree on the sign, and span 0.54 eV, or 28% of r²SCAN+rVV10's value. RPBE, without dispersion, has the same sign as r²SCAN+rVV10.", "zero_point_term_to_add_eV": {"r²SCAN+rVV10": 0.01}}, {"quantity": "reaction energy", "definition": "The energy of the products apart less that of the reactants apart. It's negative where the step releases energy.", "eV": {"r²SCAN+rVV10": -2.68, "HSE06-D3(BJ)": -2.26, "rev-vdW-DF2": -2.79, "RPBE": -3.68}, "agreement": "The slab's 3 methods with dispersion agree on the sign, and span 0.53 eV, or 20% of r²SCAN+rVV10's value. RPBE, without dispersion, has the same sign as r²SCAN+rVV10."}, {"quantity": "reaction energy to the lowest product found", "definition": "The same equation's energy, to the lowest product of a separate search over sites and conformers, which a learned potential proposed and DFT relaxed. No path to that product was calculated. This case's series take this value. Its route or site, before it relaxed: at the grafted Hf. In it Hf126 is bonded to O163, O121, O109, N141, N153 and C142; O163 is bonded to Hf126 and Hf107. It's the lower of the two in r²SCAN+rVV10, but in RPBE the product of the plain reaction energy lies lower.", "eV": {"r²SCAN+rVV10": -2.75, "HSE06-D3(BJ)": -2.34, "rev-vdW-DF2": -2.82, "RPBE": -3.6}, "agreement": "The slab's 3 methods with dispersion agree on the sign, and span 0.48 eV, or 17% of r²SCAN+rVV10's value. RPBE, without dispersion, has the same sign as r²SCAN+rVV10."}], "notes": ["RPBE's values are less sure, since the program warned of the adsorbed complex (uncompensated moments)."], "states": {"about": "All of these are r²SCAN+rVV10's, unless a key names another method. An atom's number is its place in the cell, and a bonded neighbour is any atom within about 1.3 times the sum of the covalent radii, which at a saddle can be a mere contact. Energies count from the surface before the step, with any arriving gas far away. Stiff vibrations are the harmonic ones above 1300 cm⁻¹, of the atoms around the reacting bonds alone. Atoms' moments are Hirshfeld's. A slab's gap and edges are those of the whole thin slab at its k-points, surface states and underside included, so they aren't the material's own. Where a molecule has no bound empty level, its LUMO is a state of its box. The dipole is the whole cell's, and is positive where its positive end is on top.", "in_order": [{"state": "the surface before the step", "is": "a minimum", "lengths_Å": {"Hf126–N129": 2.21}, "bonded_neighbours_Å": {"Hf126": "O121 1.92, O109 2.20, N153 2.06, N141 2.17, N129 2.21, C142 2.64", "N129": "C130 1.48, C128 1.50, Hf126 2.21, Hf107 2.41"}, "bader_charges_e": {"Hf126": 2.5, "N129": -1.26}, "gap_eV": {"r²SCAN+rVV10": 3.39, "HSE06-D3(BJ)": 4.38}, "band_edges_from_the_vacuum_eV": {"r²SCAN+rVV10": {"highest_filled": -4.95, "lowest_empty": -1.55}, "HSE06-D3(BJ)": {"highest_filled": -5.55, "lowest_empty": -1.18}}, "dipole_e_Å": 0.48}, {"state": "the arriving gas", "is": "an atom of O", "bonded_neighbours_Å": {"O163": "none"}, "bader_charges_e": {"O163": 0.0}, "moments_muB": {"molecule": 2.0, "O163": 2.0}}, {"state": "the adsorbed complex", "is": "a minimum off the path, the lowest that was found with the gas whole, which may lie at another site", "energy_eV": -1.94, "lengths_Å": {"O163–Hf101": 2.03, "O163–H124": 2.15}, "bonded_neighbours_Å": {"Hf101": "O163 2.03, O105 2.14, O111 2.17, O113 2.17, O95 2.18, O80 2.20, O89 2.24", "H124": "O122 0.97", "O163": "Hf101 2.03"}, "bader_charges_e": {"Hf101": 2.72, "H124": 0.6, "O163": -0.75}, "moments_muB": {"cell": 0.0, "O163": 0.88, "N153": -0.52, "N141": -0.21}, "gap_eV": {"r²SCAN+rVV10": 1.2, "HSE06-D3(BJ)": 1.84}, "dipole_e_Å": 1.02, "other_bonds_since_the_reactants": "Hf101–O163 formed, and Hf100–N141 parted"}, {"state": "the surface after the step", "is": "a minimum", "lengths_Å": {"Hf126–O163": 1.91}, "stiff_vibrations_per_cm": [1442, 1461, 1531, 2889, 3005, 3036], "bonded_neighbours_Å": {"Hf126": "O163 1.91, O121 1.91, O109 2.07, N141 2.18, N153 2.33, C142 2.77", "O163": "Hf126 1.91, Hf107 2.04"}, "bader_charges_e": {"Hf126": 2.52, "O163": -1.25}, "moments_muB": {"cell": 1.0, "N153": 0.65}, "gap_eV": {"r²SCAN+rVV10": 0.61, "HSE06-D3(BJ)": 1.48}, "band_edges_from_the_vacuum_eV": {"r²SCAN+rVV10": {"highest_filled": -4.82, "lowest_empty": -4.2}, "HSE06-D3(BJ)": {"highest_filled": -5.35, "lowest_empty": -3.87}}, "dipole_e_Å": 1.26, "other_bonds_since_the_reactants": "Hf107–O163 formed"}, {"state": "the leaving gas", "is": "a molecule of C₃H₈N", "bonded_neighbours_Å": {"N129": "C130 1.43, C128 1.43"}, "bader_charges_e": {"N129": -0.79}, "moments_muB": {"molecule": 1.0, "N129": 0.74}, "homo_lumo_gap_eV": {"r²SCAN+rVV10": 3.26, "HSE06-D3(BJ)": 4.34}}]}, "structures": {"about": "Positions in Å of the reacting groups and the atoms that hold them, with the vacuum along +z. The slab is periodic in its plane, so two bonded atoms may be printed a cell apart. The minima and saddles are r²SCAN+rVV10's.", "the surface before the step": "Hf107 -0.62 10.92 15.22; O109 -1.51 8.92 15.48; O121 -3.78 8.79 16.76; Hf126 -2.06 8.77 17.60; C127 -2.09 13.05 18.45; C128 -2.39 11.62 18.01; N129 -1.21 10.80 17.55; C130 -0.10 11.02 18.50; H131 -1.56 13.07 19.41; H132 -1.50 13.58 17.71; H133 -3.03 13.58 18.58; H134 -3.14 11.64 17.22; H135 -2.86 11.11 18.86; H136 0.65 10.24 18.40; H137 0.41 11.97 18.33; H138 -0.46 11.01 19.53; N141 -0.99 6.90 17.33; C142 0.25 7.51 17.85; N153 -2.59 8.58 19.59", "the surface after the step": "Hf107 -0.62 10.95 15.23; O109 -1.53 8.86 15.37; O121 -3.77 8.91 16.76; Hf126 -1.96 8.98 17.39; N141 -1.00 7.03 17.35; C142 0.27 7.44 17.98; N153 -2.62 9.21 19.61; O163 -1.23 10.73 17.16"}, "notes_on_the_results": {"doubts": ["In the adsorbed complex the surface's own atoms have moments of 1.1 μB in all, where they had almost none. So an electron has already passed, or a bond has opened, and any value that counts from that state isn't from the unreacted gas.", "One of the potential's lowest adsorbed complexes reacted as DFT relaxed it, by this step or another, so there may be a way with no barrier, or a deeper well before the saddle.", "The program warned of the electronic state or energy of the adsorbed complex (cancelled moments)."]}, "run_times": ["search for the lowest product with the learned potential PET-MAD and D3(BJ), 2 runs (163 to 175 atoms): 988 to 1,276 s each on 16 vCPUs (AMD EPYC).", "first guesses at the step's saddles with the learned potential PET-MAD and D3(BJ) (175 atoms): 739 s on 16 vCPUs (Intel Xeon).", "relaxations with a learned potential, and not DFT (162 atoms): 66 s on one shared H100.", "checks of the proposed structures with the learned potential PET-MAD and D3(BJ) (175 atoms): 88 s on 8 vCPUs (AMD EPYC).", "r²SCAN+rVV10 relaxation in our DFT code, with the learned potential PET-MAD choosing the steps, 16 runs (126 to 163 atoms): 44 to 2,435 s each on 16 vCPUs (AMD EPYC, Intel Xeon).", "r²SCAN+rVV10 single point in our DFT code, with a search for lower electronic states, 16 runs (126 to 163 atoms): 99 to 880 s each on 16 vCPUs (AMD EPYC, AMD EPYC 9755, Intel Xeon 6975P-C, Intel Xeon Platinum 8488C).", "r²SCAN+rVV10 relaxation of a molecule in our DFT code, with the learned potential PET-MAD choosing the steps (49 atoms): 60 s on 16 vCPUs (AMD EPYC).", "r²SCAN+rVV10 single point of a molecule in our DFT code, with a search for lower electronic states (49 atoms): 68 s on 16 vCPUs (AMD EPYC).", "search for the step's paths with the learned potential PET-MAD and D3(BJ) (163 atoms): 8,134 s on 16 vCPUs (Intel Xeon).", "r²SCAN+rVV10 relaxation of a molecule in our DFT code, with the learned potential PET-MAD choosing the steps, 2 runs (1 to 12 atoms): 26 to 153 s each on 8 vCPUs (AMD EPYC).", "r²SCAN+rVV10 single point of a molecule in our DFT code, with a search for lower electronic states, 2 runs (1 to 12 atoms): 25 to 46 s each on 8 vCPUs (AMD EPYC).", "r²SCAN+rVV10 search for saddles and their ends in our DFT code, with the learned potential PET-MAD choosing the steps, 2 runs (163 atoms): 22,031 to 24,901 s each on 16 vCPUs (AMD EPYC).", "rev-vdW-DF2 single point in our DFT code, with a search for lower electronic states, 7 runs (151 to 163 atoms): 94 to 300 s each on 16 vCPUs (AMD EPYC, AMD EPYC 9755, Intel Xeon).", "RPBE single point in our DFT code, with a search for lower electronic states, 7 runs (151 to 163 atoms): 69 to 265 s each on 16 vCPUs (AMD EPYC, Intel Xeon).", "HSE06-D3(BJ) single point in our DFT code, with a search for lower electronic states, 3 runs (151 to 162 atoms): 516 to 616 s each on 16 vCPUs (AMD EPYC).", "rev-vdW-DF2 single point of a molecule in our DFT code, with a search for lower electronic states, 2 runs (1 to 12 atoms): 21 to 35 s each on 8 vCPUs (AMD EPYC, AMD EPYC 9755).", "RPBE single point of a molecule in our DFT code, with a search for lower electronic states, 2 runs (1 to 12 atoms): 10 to 20 s each on 8 vCPUs (AMD EPYC).", "HSE06-D3(BJ) single point of a molecule in our DFT code, with a search for lower electronic states (1 atoms): 10 s on 8 vCPUs (AMD EPYC).", "HSE06-D3(BJ) single point of a molecule in our DFT code, with a search for lower electronic states (12 atoms): 23 s on 16 vCPUs (AMD EPYC).", "HSE06-D3(BJ) single point in our DFT code, with a search for lower electronic states (162 atoms): 23 s on one H200.", "r²SCAN+rVV10 force constants by finite differences in our DFT code, 5 runs (151 to 163 atoms): 1,760 to 6,180 s each on 16 vCPUs (AMD EPYC, Intel Xeon).", "r²SCAN+rVV10 force constants by finite differences in our DFT code, 2 runs (1 to 12 atoms): 32 to 340 s each on 8 vCPUs (AMD EPYC).", "HSE06-D3(BJ) single point in our DFT code, with a search for lower electronic states, 3 runs (151 to 163 atoms): 21 to 42 s each on one H100.", "ωB97M-V single point in our DFT code, with a search for lower electronic states (163 atoms): 76 s on one H100."]}